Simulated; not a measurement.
{"material": "amorphous SiO₂/largely crystalline HfO₂ with an oxide layer of 75% Zr and 25% Sn", "family": "dipole layers between amorphous silica and largely crystalline hafnia", "design": {"dopant": "Zr", "codopant": "Sn", "share": 25}, "added_cations_1e14_per_cm2": {"Sn": 1.81, "Zr": 5.44}, "method": "Learned potentials made this structure. NEP89 quenched the two films, and PET-MAD relaxed them, and then, with every mass set to 25 u, melted the middle of the stack at 5000 K, held it at 3200 K for 4.5 ps, cooled it to 1400 K in 9 ps and then to 100 K, and relaxed it. r²SCAN at 500 eV (PAW, Γ point, dipole correction) then relaxed it for up to 12 steps, towards 0.12 eV/Å. Atoms tagged 0 stayed where the potentials put them, and those tagged 2 moved as one body. The undoped stacks' and crystalline oxides' values were calculated beforehand in the DFT code, with the same PAW files. A threshold shift is the vacuum step of a blank, which is the same stack with a layer of HfO₂, less this stack's.", "check_against_measurements": "This method missed its check: for six elements, differences between mean shifts were 0.32 V off, where 0.25 was allowed and predicting no change gives 0.44. That supports a large change's direction, and not its size. The other quantities are unchecked. No measured shift was compared for Sn. No measured shift was compared for Zr.", "limits": "There is no silicon channel, gate metal or fixed charge, and the layer was put at the interface by hand. The potentials have no explicit long-range electrostatics. PET-MAD's energies favour large dipoles more than r²SCAN's do, so it probably exaggerates differences between layers. The slab's free faces can set its gap. The melt's height is fixed by an assumed volume for each oxide, which the added thickness mostly repeats.", "note": "This is one small glass. Its step scatters from glass to glass by 0.6 to 1.2 V, depending on the layer, so only the mean of many is a prediction. A state's shares are as the DFT code divides it among the atoms, and another division would give other shares.", "zero_of_the_shifts": "The blank only adds HfO₂ to HfO₂, which should shift nothing, yet its vacuum step lies 0.26 ± 0.05 V from that of the stack with no layer, for an unknown cause. So the zero of these shifts is unsure by about that much, and those from the blank were mostly more negative than the measured ones. This layer's mean shift is negative from the blank and positive from the stack with no layer, so the calculation doesn't show which way it moves a threshold.", "threshold_shift_of_all_cells_V": {"mean": -0.15, "standard_error": 0.069, "cells": 124, "mean_from_the_stack_with_no_layer": 0.107}, "r2SCAN": {"vacuum_step_hafnia_less_silica_eV": -0.658, "slab_gap_eV": 2.137, "highest_filled_state_shares": {"Si": 0.0, "O": 0.96, "Hf": 0.04, "Zr": 0.0, "Sn": 0.0}, "lowest_empty_state_shares": {"Si": 0.02, "O": 0.55, "Hf": 0.02, "Zr": 0.04, "Sn": 0.36}, "threshold_shift_V": -1.484, "largest_force_left_eV_per_angstrom": 0.309, "dopants": {"Sn": {"effective_coordination_number": 4.55, "oxygen_bond_angstrom": 2.013, "share_of_its_oxygens_on_Si": 0.56, "share_of_its_oxygens_on_Hf": 0.44}, "Zr": {"effective_coordination_number": 4.77, "oxygen_bond_angstrom": 2.058, "share_of_its_oxygens_on_Si": 0.48, "share_of_its_oxygens_on_Hf": 0.6}}, "Si_O_Si_bridges": 39, "oxygens_on_one_Si": 18, "O_O_bonds": 0}, "structure_from_the_learned_potentials": {"cell_angstrom": [10.5, 10.5, 29.0], "elements": "Si Si O O O Si O Si Si O O Si O O Si O O O O O O Si O O Si Si Si Si O O O Si O O O O Si O Si O O O O O Si O O O Si O O Si O Si O O Si O O O Si O Si O O O O O Si O Si O Hf O Hf O O O O O O O O O Hf Hf Hf Hf O O O O O O O Hf Hf Hf O O O O O Hf Hf O O O O Hf O Hf O O O Hf O Hf Hf O Hf O O Hf O O O O Hf Hf Hf O Hf O O O O O Hf O Hf O O O O O O Zr O O Sn O Zr Zr O Zr O O Zr O O Sn Zr O O O O O", "tags": "110100111011100001001011010000100110001000000011011111000101111100111011111111111121212121222112112221222221222212122122121212212121112121111222111111111111111111111111", "positions_angstrom": [[1.689, 4.756, 11.378], [5.726, 7.543, 9.442], [6.332, 1.3, 5.074], [1.384, 8.224, 16.125], [5.314, 8.679, 8.282], [4.929, 1.329, 5.928], [3.69, 1.714, 11.482], [8.103, 3.272, 10.368], [0.838, 9.323, 11.717], [9.841, 3.925, 6.802], [6.712, 2.656, 10.892], [6.859, 9.131, 12.077], [1.14, 3.238, 11.361], [1.359, 10.039, 5.321], [8.41, 9.022, 7.268], [3.289, 8.158, 5.501], [5.456, 6.79, 6.298], [8.415, 4.557, 11.349], [3.045, 9.826, 7.514], [9.927, 9.384, 6.84], [4.492, 6.578, 9.878], [8.284, 3.799, 7.263], [1.465, 0.995, 10.144], [8.915, 7.061, 10.518], [10.483, 0.13, 5.966], [9.282, 5.916, 11.617], [7.74, 1.018, 5.849], [6.879, 6.454, 6.992], [4.402, 2.863, 6.008], [0.426, 1.409, 6.836], [0.108, 9.059, 10.275], [3.821, 6.833, 6.28], [3.861, 0.31, 5.238], [0.896, 0.663, 14.884], [1.452, 10.444, 17.932], [8.003, 7.577, 6.664], [0.567, 2.962, 7.228], [3.082, 6.84, 7.759], [0.458, 2.271, 10.277], [7.867, 2.301, 6.835], [8.279, 9.181, 8.86], [9.19, 0.723, 5.095], [6.716, 6.516, 8.611], [3.444, 5.372, 5.654], [4.472, 10.071, 8.287], [1.948, 3.514, 6.653], [7.005, 8.41, 13.521], [4.062, 10.475, 9.761], [2.856, 9.693, 5.884], [2.268, 5.269, 9.941], [9.341, 2.177, 10.523], [3.425, 5.781, 8.959], [6.186, 8.214, 10.849], [10.147, 0.208, 13.941], [8.104, 3.951, 8.855], [0.556, 2.949, 8.846], [3.469, 4.04, 6.604], [0.575, 8.082, 12.673], [7.447, 10.14, 6.63], [2.799, 4.838, 12.54], [3.511, 2.499, 15.265], [0.202, 0.131, 12.426], [5.291, 6.606, 15.851], [0.36, 5.642, 11.618], [3.98, 4.497, 8.109], [5.157, 0.792, 7.462], [4.322, 3.907, 15.563], [8.325, 9.452, 11.458], [2.906, 0.528, 10.753], [7.414, 4.981, 6.567], [9.034, 8.67, 10.238], [3.246, 1.395, 16.476], [4.078, 4.455, 19.92], [6.699, 3.191, 13.769], [7.766, 9.336, 19.437], [2.508, 7.211, 14.094], [2.974, 5.92, 19.231], [8.836, 3.96, 15.035], [9.248, 2.05, 16.515], [10.373, 5.05, 17.35], [5.839, 3.365, 20.414], [4.043, 8.898, 18.079], [2.394, 9.575, 23.917], [5.929, 8.809, 20.268], [2.392, 2.891, 22.392], [5.317, 0.107, 16.964], [5.891, 8.14, 22.397], [0.692, 9.523, 19.706], [4.142, 6.737, 21.911], [3.896, 9.61, 15.416], [9.394, 9.571, 23.922], [7.642, 9.259, 22.104], [2.391, 1.515, 23.864], [7.552, 3.352, 18.157], [0.703, 7.78, 18.523], [4.144, 0.226, 23.489], [0.42, 7.383, 14.545], [7.711, 1.941, 15.257], [2.392, 6.765, 23.867], [0.642, 9.258, 22.101], [0.645, 6.738, 21.91], [5.738, 5.211, 18.813], [0.642, 4.008, 22.099], [5.892, 2.892, 22.392], [7.643, 0.224, 23.49], [2.39, 4.324, 23.918], [7.641, 6.739, 21.911], [9.658, 9.271, 14.58], [4.141, 1.488, 21.908], [7.643, 5.475, 23.49], [0.645, 1.487, 21.906], [9.393, 2.891, 22.391], [6.773, 0.064, 18.279], [5.894, 4.32, 23.921], [2.268, 0.378, 20.174], [4.142, 5.475, 23.492], [7.644, 1.487, 21.907], [2.693, 7.399, 18.087], [0.643, 5.474, 23.489], [9.393, 6.762, 23.864], [2.541, 1.812, 18.711], [4.143, 4.009, 22.103], [5.949, 2.027, 16.454], [9.393, 8.141, 22.396], [2.51, 8.41, 20.156], [4.146, 9.261, 22.1], [9.392, 1.511, 23.86], [3.931, 3.388, 18.191], [2.394, 8.141, 22.394], [4.082, 9.764, 19.938], [0.643, 0.226, 23.488], [8.316, 8.507, 17.663], [5.66, 3.877, 17.289], [3.85, 6.386, 16.575], [5.892, 9.569, 23.926], [9.458, 8.505, 20.302], [9.393, 4.322, 23.919], [4.37, 0.829, 18.701], [7.502, 4.472, 19.852], [6.074, 0.041, 12.279], [9.555, 6.833, 17.836], [5.894, 1.509, 23.859], [7.643, 4.009, 22.102], [5.89, 6.76, 23.866], [8.395, 6.081, 19.166], [2.44, 9.664, 11.564], [4.261, 1.806, 14.035], [7.843, 8.637, 15.465], [4.986, 6.352, 14.251], [6.012, 8.001, 16.158], [2.065, 10.128, 16.078], [8.908, 1.216, 13.882], [0.207, 3.675, 16.067], [2.93, 5.279, 14.471], [9.171, 3.26, 20.21], [9.368, 2.144, 18.572], [8.803, 6.227, 13.144], [9.445, 0.3, 19.307], [7.515, 5.006, 14.177], [9.144, 6.989, 15.74], [2.052, 3.247, 15.055], [4.111, 8.437, 13.596], [5.469, 1.893, 12.36], [2.575, 3.097, 20.278], [7.066, 0.004, 15.593], [0.783, 2.618, 17.918], [6.473, 5.414, 16.036], [0.896, 5.433, 14.914]]}, "structure_after_r2SCAN": {"cell_angstrom": [10.5, 10.5, 29.0], "elements": "Si Si O O O Si O Si Si O O Si O O Si O O O O O O Si O O Si Si Si Si O O O Si O O O O Si O Si O O O O O Si O O O Si O O Si O Si O O Si O O O Si O Si O O O O O Si O Si O Hf O Hf O O O O O O O O O Hf Hf Hf Hf O O O O O O O Hf Hf Hf O O O O O Hf Hf O O O O Hf O Hf O O O Hf O Hf Hf O Hf O O Hf O O O O Hf Hf Hf O Hf O O O O O Hf O Hf O O O O O O Zr O O Sn O Zr Zr O Zr O O Zr O O Sn Zr O O O O O", "tags": "110100111011100001001011010000100110001000000011011111000101111100111011111111111121212121222112112221222221222212122122121212212121112121111222111111111111111111111111", "positions_angstrom": [[1.666, 4.855, 11.388], [5.692, 7.524, 9.396], [6.332, 1.3, 5.074], [1.856, 8.531, 16.022], [5.314, 8.679, 8.282], [4.929, 1.329, 5.928], [3.673, 1.872, 11.376], [8.142, 3.346, 10.374], [0.931, 9.397, 11.731], [9.841, 3.925, 6.802], [6.714, 2.796, 10.857], [6.726, 9.321, 11.853], [1.141, 3.329, 11.369], [1.359, 10.039, 5.321], [8.41, 9.022, 7.268], [3.289, 8.158, 5.501], [5.456, 6.79, 6.298], [8.451, 4.631, 11.364], [3.045, 9.826, 7.514], [9.927, 9.384, 6.84], [4.494, 6.543, 9.874], [8.284, 3.799, 7.263], [1.467, 1.044, 10.159], [8.938, 7.11, 10.466], [10.483, 0.13, 5.966], [9.267, 6.022, 11.62], [7.74, 1.018, 5.849], [6.879, 6.454, 6.992], [4.402, 2.863, 6.008], [0.426, 1.409, 6.836], [0.126, 9.096, 10.333], [3.821, 6.833, 6.28], [3.861, 0.31, 5.238], [1.116, 0.865, 14.765], [1.596, 10.708, 17.844], [8.003, 7.577, 6.664], [0.567, 2.962, 7.228], [3.082, 6.84, 7.759], [0.472, 2.328, 10.297], [7.867, 2.301, 6.835], [8.279, 9.181, 8.86], [9.19, 0.723, 5.095], [6.716, 6.516, 8.611], [3.444, 5.372, 5.654], [4.472, 10.071, 8.287], [1.948, 3.514, 6.653], [6.519, 8.692, 13.361], [4.068, 10.514, 9.749], [2.856, 9.693, 5.884], [2.211, 5.332, 9.927], [9.354, 2.243, 10.57], [3.406, 5.777, 8.952], [6.117, 8.275, 10.767], [10.303, 0.424, 13.911], [8.104, 3.951, 8.855], [0.556, 2.949, 8.846], [3.469, 4.04, 6.604], [0.711, 8.184, 12.75], [7.447, 10.14, 6.63], [2.81, 4.996, 12.526], [3.617, 2.79, 15.223], [0.242, 0.207, 12.385], [5.568, 6.564, 15.901], [0.345, 5.74, 11.708], [3.98, 4.497, 8.109], [5.157, 0.792, 7.462], [4.466, 4.164, 15.54], [8.28, 9.467, 11.467], [2.929, 0.608, 10.73], [7.414, 4.981, 6.567], [9.054, 8.716, 10.238], [3.404, 1.688, 16.446], [4.198, 4.753, 19.91], [6.774, 3.282, 13.679], [7.922, 9.66, 19.563], [3.075, 7.538, 13.885], [3.121, 6.179, 19.086], [8.942, 4.21, 14.923], [9.37, 2.32, 16.456], [10.449, 5.32, 17.32], [5.95, 3.565, 20.309], [4.282, 9.286, 17.992], [2.536, 9.711, 23.826], [6.065, 9.102, 20.196], [2.534, 3.026, 22.301], [5.538, 0.453, 17.082], [6.034, 8.275, 22.306], [0.86, 9.789, 19.641], [4.284, 6.872, 21.82], [4.239, 10.045, 15.314], [9.536, 9.707, 23.831], [7.784, 9.394, 22.014], [2.534, 1.65, 23.773], [7.691, 3.523, 18.189], [0.913, 8.086, 18.387], [4.286, 0.361, 23.398], [0.65, 7.718, 14.661], [7.865, 2.158, 15.172], [2.535, 6.901, 23.776], [0.784, 9.394, 22.01], [0.787, 6.873, 21.819], [5.88, 5.474, 18.806], [0.784, 4.144, 22.008], [6.034, 3.027, 22.301], [7.786, 0.36, 23.399], [2.532, 4.459, 23.827], [7.783, 6.874, 21.82], [9.791, 9.528, 14.63], [4.283, 1.623, 21.817], [7.785, 5.61, 23.399], [0.787, 1.622, 21.815], [9.535, 3.026, 22.3], [7.067, 0.42, 18.302], [6.036, 4.455, 23.83], [2.415, 0.651, 20.084], [4.284, 5.61, 23.401], [7.786, 1.622, 21.816], [2.915, 7.741, 18.058], [0.785, 5.61, 23.398], [9.535, 6.897, 23.773], [2.664, 2.134, 18.66], [4.285, 4.145, 22.012], [6.121, 2.268, 16.378], [9.535, 8.276, 22.305], [2.719, 8.677, 20.034], [4.288, 9.397, 22.009], [9.535, 1.646, 23.769], [4.042, 3.669, 18.16], [2.536, 8.277, 22.303], [4.227, 10.116, 19.952], [0.786, 0.361, 23.397], [8.381, 8.731, 17.698], [5.843, 4.026, 17.397], [4.068, 6.649, 16.476], [6.034, 9.704, 23.835], [9.611, 8.642, 20.149], [9.535, 4.457, 23.828], [4.576, 1.19, 18.719], [7.652, 4.675, 19.888], [5.956, 0.221, 12.012], [9.727, 7.068, 17.967], [6.036, 1.645, 23.768], [7.785, 4.145, 22.011], [6.032, 6.896, 23.776], [8.491, 6.274, 19.16], [2.521, 9.768, 11.599], [4.278, 2.096, 13.953], [8.112, 8.898, 15.729], [5.383, 6.313, 14.247], [6.169, 8.086, 15.883], [2.318, 10.468, 16.03], [9.092, 1.455, 13.834], [0.295, 3.95, 16.052], [3.132, 5.501, 14.41], [9.344, 3.472, 20.146], [9.467, 2.351, 18.529], [8.63, 6.453, 13.061], [9.647, 0.528, 19.328], [7.492, 5.102, 14.042], [9.48, 7.333, 15.84], [2.157, 3.534, 15.051], [4.74, 8.495, 14.197], [5.43, 2.092, 12.252], [2.68, 3.379, 20.208], [7.265, 0.189, 15.582], [0.891, 2.873, 17.838], [6.756, 5.475, 16.141], [1.193, 5.826, 14.932]]}, "run_times": ["melt and quench of 2 cells with the learned potential PET-MAD, 64 runs (168 atoms): 4,384 to 7,392 s each on 4 vCPUs (AMD EPYC).", "r²SCAN relaxation, 128 runs (168 atoms): 112 to 1,447 s each on 16 vCPUs (AMD EPYC, Intel Xeon).", "HSE06 single point, 4 runs (168 atoms): 461 to 690 s each on 16 vCPUs (AMD EPYC, Intel Xeon)."]}